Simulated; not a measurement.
{"material": "amorphous Zr₀.₈Sc₀.₂O₁.₁₆N₀.₅ on GaN", "family": "amorphous insulators on GaN and silicon carbide", "design": {"channel": "GaN", "host": "Zr", "guest": "Sc", "share": 0.2, "nitrogen": 0.3}, "what": "one cell of amorphous Zr₀.₈Sc₀.₂O₁.₁₆N₀.₅", "formula": "Sc8Zr32N20O46", "method": "Quenched from the melt with the learned potential PET-MAD, which also gave the vibrations, and relaxed with its cell in r²SCAN (our DFT code). The gap with vibrations is from one snapshot, so its difference from the gap at rest is noisy. A gap is at Γ. It passes over one filled level for every 20 anions, and up to as many empty ones that are spread over fewer than ten atoms. The optical permittivity is from r²SCAN in VASP.", "check_against_measurements": {"summary": "Barriers for holes were compared with 18 photoemission values from three groups, mostly of simple oxides on GaN. A change of insulator within one group's values was 0.63 eV off, against 1.03 eV for predicting no change, but among the metal oxides alone it was hardly better than predicting no change. Barriers for electrons failed the same check (1.6 eV off, no better than no change), and oxynitrides, the interface's own dipole and the other properties are unchecked.", "properties": {"barrier for holes": {"bar": "missed, with an error in a change of 0.63 eV, where 0.5 was allowed and predicting no change gives 1.03", "least_change_taken_as_resolved": "0.65 eV"}}, "failed": {"barrier for electrons": "an error in a change of 1.63 eV, against a bar of 0.50 and 1.60 for predicting no change"}}, "known_limit": "Against 12 measured cases on GaN and SiC, ten of this method's conduction edges were within about 0.8 eV, as often high as low. MgO's was about 3 eV too low, and that of an oxide of Al and Ti 1.5 eV too high. So a change in the barrier for electrons between insulators was no better than predicting none.", "caveats": ["By our own rule, a cell is partly crystallised if its cations' strongest Bragg peak is over half a perfect crystal's. Glassy ones have 0.15 to 0.4 of it, and some lie between.", "The hybrid's gaps of these glasses can miss those of real films by about 2 eV either way. Silica's is 9.9 eV against a measured 8.9 (Afanas'ev and Stesmans, 2000), and MgO's barriers on GaN are 2.3 eV for holes and 0.1 for electrons, against a measured 1.2 and 2.8 (Supardan and colleagues, 2019)."], "quench_ps": 13.8, "partly_crystallised": false, "density_g_cm3": 5.129, "optical_permittivity_zz": 5.499, "gap_ev": {"r2scan": 3.015, "hse06": 3.811, "dielectric_dependent_pbe0": 4.024, "dielectric_dependent_pbe0_with_vibrations": 3.839}, "cations": {"Sc": {"anions_around": 6.0, "median_bond_angstrom": 2.115}, "Zr": {"anions_around": 6.062, "median_bond_angstrom": 2.147}}, "largest_force_left_ev_angstrom": 0.033, "structure_from_learned_potential": {"lattice_angstrom": [[11.158, 0.0, 0.0], [0.0, 11.158, 0.0], [0.0, 0.0, 11.158]], "sites_fractional": [["O", 0.5402, 0.7657, 0.0228], ["Zr", 0.9661, 0.5063, 0.4779], ["O", 0.5487, 0.8804, 0.832], ["O", 0.0353, 0.6957, 0.5122], ["Sc", 0.4923, 0.196, 0.9557], ["Sc", 0.3736, 0.0173, 0.4871], ["Zr", 0.2767, 0.4494, 0.5172], ["Zr", 0.0026, 0.3527, 0.255], ["Zr", 0.9378, 0.8478, 0.8741], ["Zr", 0.7528, 0.1537, 0.0916], ["O", 0.8094, 0.8513, 0.4663], ["N", 0.6068, 0.465, 0.1587], ["O", 0.6994, 0.2173, 0.5635], ["O", 0.6086, 0.6757, 0.2282], ["O", 0.3426, 0.9702, 0.1314], ["O", 0.1199, 0.021, 0.0848], ["O", 0.8372, 0.7591, 0.221], ["Zr", 0.2108, 0.6616, 0.8191], ["O", 0.1024, 0.4866, 0.138], ["O", 0.4628, 0.8948, 0.5899], ["O", 0.3994, 0.3547, 0.4097], ["N", 0.5187, 0.6531, 0.7105], ["O", 0.5614, 0.8854, 0.2607], ["Zr", 0.2349, 0.4203, 0.9878], ["O", 0.5656, 0.0392, 0.0546], ["N", 0.0055, 0.7083, 0.7769], ["O", 0.2313, 0.0474, 0.6031], ["O", 0.5796, 0.1696, 0.7937], ["N", 0.6002, 0.5466, 0.9245], ["N", 0.0632, 0.948, 0.3731], ["N", 0.1186, 0.5005, 0.8772], ["O", 0.6139, 0.2004, 0.2465], ["Zr", 0.4228, 0.9166, 0.9655], ["Zr", 0.4997, 0.3528, 0.2508], ["Zr", 0.2309, 0.5597, 0.2614], ["Zr", 0.5276, 0.0162, 0.7169], ["O", 0.4405, 0.1466, 0.6033], ["N", 0.3881, 0.3668, 0.651], ["O", 0.1818, 0.2828, 0.5681], ["Zr", 0.7652, 0.2516, 0.3797], ["O", 0.812, 0.0743, 0.4038], ["Zr", 0.1515, 0.7961, 0.4121], ["Zr", 0.72, 0.2837, 0.7714], ["O", 0.3624, 0.3152, 0.8847], ["N", 0.6653, 0.2718, 0.975], ["O", 0.1245, 0.2209, 0.7954], ["O", 0.8233, 0.4064, 0.8518], ["Zr", 0.632, 0.7156, 0.8505], ["Sc", 0.2249, 0.9447, 0.7612], ["O", 0.2427, 0.7924, 0.6727], ["Zr", 0.4793, 0.5866, 0.0673], ["Zr", 0.6895, 0.8272, 0.1295], ["Sc", 0.0144, 0.2724, 0.6553], ["N", 0.8446, 0.2771, 0.1908], ["O", 0.2917, 0.5702, 0.6756], ["Zr", 0.9519, 0.5369, 0.8292], ["Zr", 0.7191, 0.555, 0.3186], ["O", 0.769, 0.8107, 0.9551], ["Zr", 0.8867, 0.9304, 0.325], ["N", 0.3352, 0.6141, 0.42], ["N", 0.635, 0.4084, 0.4021], ["Zr", 0.6536, 0.5784, 0.5971], ["Zr", 0.8909, 0.7508, 0.6088], ["O", 0.3555, 0.6957, 0.1725], ["N", 0.0275, 0.7805, 0.0263], ["N", 0.1264, 0.7197, 0.2463], ["Zr", 0.4493, 0.7352, 0.322], ["Zr", 0.9729, 0.6495, 0.1416], ["O", 0.1551, 0.2522, 0.0473], ["O", 0.4051, 0.2121, 0.1361], ["Sc", 0.8324, 0.0641, 0.6017], ["O", 0.3554, 0.4547, 0.1579], ["O", 0.0701, 0.9777, 0.8475], ["Zr", 0.7261, 0.4423, 0.0158], ["Sc", 0.6245, 0.8987, 0.4777], ["Zr", 0.1819, 0.841, 0.0938], ["Sc", 0.1275, 0.1196, 0.4539], ["Zr", 0.4505, 0.4895, 0.7816], ["Zr", 0.4919, 0.0562, 0.2363], ["N", 0.9191, 0.3356, 0.426], ["N", 0.2698, 0.8184, 0.9273], ["N", 0.3672, 0.0517, 0.8411], ["O", 0.8671, 0.1904, 0.7329], ["Zr", 0.2331, 0.1359, 0.1723], ["O", 0.9956, 0.1231, 0.5591], ["N", 0.1317, 0.4681, 0.3886], ["Zr", 0.2982, 0.2187, 0.7116], ["N", 0.6182, 0.418, 0.6803], ["N", 0.8027, 0.6038, 0.4882], ["O", 0.8767, 0.5623, 0.01], ["O", 0.8871, 0.9073, 0.6986], ["Sc", 0.3902, 0.7188, 0.5917], ["O", 0.3204, 0.0992, 0.3331], ["O", 0.6767, 0.9745, 0.6274], ["O", 0.7658, 0.6639, 0.7249], ["O", 0.3295, 0.8554, 0.4], ["Zr", 0.5345, 0.3073, 0.5471], ["O", 0.5384, 0.0437, 0.4128], ["O", 0.8854, 0.1069, 0.976], ["Zr", 0.0538, 0.1302, 0.9419], ["O", 0.1119, 0.2076, 0.2883], ["O", 0.9786, 0.4584, 0.6544], ["O", 0.8939, 0.5235, 0.2705], ["O", 0.7796, 0.9819, 0.1766], ["O", 0.566, 0.7106, 0.4708], ["N", 0.3469, 0.5635, 0.9291]]}, "structure_after_r2scan": {"lattice_angstrom": [[11.138, -0.041, -0.12], [-0.041, 11.325, 0.143], [-0.12, 0.143, 11.026]], "sites_fractional": [["O", 0.5417, 0.7643, 0.0227], ["Zr", 0.966, 0.508, 0.4776], ["O", 0.5488, 0.8838, 0.8335], ["O", 0.0337, 0.694, 0.5087], ["Sc", 0.4902, 0.1964, 0.9535], ["Sc", 0.3716, 0.0133, 0.4878], ["Zr", 0.2801, 0.4486, 0.5169], ["Zr", 0.0055, 0.3549, 0.2591], ["Zr", 0.9375, 0.8434, 0.8702], ["Zr", 0.7515, 0.1578, 0.0959], ["O", 0.8032, 0.847, 0.4627], ["N", 0.6067, 0.4639, 0.1595], ["O", 0.704, 0.2192, 0.5706], ["O", 0.6079, 0.6729, 0.2329], ["O", 0.3405, 0.969, 0.1292], ["O", 0.1173, 0.0202, 0.0796], ["O", 0.841, 0.762, 0.2191], ["Zr", 0.213, 0.6601, 0.8171], ["O", 0.1016, 0.4856, 0.1408], ["O", 0.4638, 0.8971, 0.5964], ["O", 0.4009, 0.3538, 0.4099], ["N", 0.516, 0.6527, 0.7114], ["O", 0.5599, 0.8846, 0.2564], ["Zr", 0.2377, 0.4173, 0.9911], ["O", 0.5614, 0.0432, 0.0523], ["N", 0.0057, 0.7062, 0.774], ["O", 0.2319, 0.0472, 0.6022], ["O", 0.5799, 0.1748, 0.7909], ["N", 0.5992, 0.5497, 0.9259], ["N", 0.0628, 0.9471, 0.3743], ["N", 0.1201, 0.503, 0.8813], ["O", 0.613, 0.1975, 0.2473], ["Zr", 0.4241, 0.9176, 0.9652], ["Zr", 0.499, 0.348, 0.2503], ["Zr", 0.2323, 0.5615, 0.26], ["Zr", 0.5305, 0.0211, 0.7175], ["O", 0.4406, 0.1464, 0.5974], ["N", 0.3902, 0.3646, 0.6528], ["O", 0.1844, 0.2797, 0.5621], ["Zr", 0.7677, 0.2512, 0.3831], ["O", 0.8112, 0.0739, 0.4087], ["Zr", 0.1505, 0.7969, 0.412], ["Zr", 0.7248, 0.2842, 0.7731], ["O", 0.3624, 0.3169, 0.8871], ["N", 0.6641, 0.2746, 0.9744], ["O", 0.128, 0.2218, 0.7895], ["O", 0.8235, 0.4087, 0.8536], ["Zr", 0.6287, 0.7195, 0.851], ["Sc", 0.2216, 0.9412, 0.7601], ["O", 0.2398, 0.7922, 0.6681], ["Zr", 0.4808, 0.587, 0.0696], ["Zr", 0.6906, 0.8271, 0.1308], ["Sc", 0.0159, 0.2755, 0.6454], ["N", 0.8427, 0.2812, 0.197], ["O", 0.2923, 0.5693, 0.6743], ["Zr", 0.9537, 0.5362, 0.8305], ["Zr", 0.7184, 0.5467, 0.3177], ["O", 0.7696, 0.8123, 0.9543], ["Zr", 0.8833, 0.9344, 0.3276], ["N", 0.3419, 0.6078, 0.4179], ["N", 0.6352, 0.3986, 0.3989], ["Zr", 0.6527, 0.583, 0.6019], ["Zr", 0.8917, 0.749, 0.6036], ["O", 0.3562, 0.6948, 0.1698], ["N", 0.0298, 0.7778, 0.023], ["N", 0.129, 0.7203, 0.245], ["Zr", 0.452, 0.7354, 0.3214], ["Zr", 0.9716, 0.652, 0.1434], ["O", 0.152, 0.2502, 0.0402], ["O", 0.4014, 0.2098, 0.1355], ["Sc", 0.8369, 0.0666, 0.6102], ["O", 0.3553, 0.4539, 0.1583], ["O", 0.0653, 0.9782, 0.8445], ["Zr", 0.7252, 0.4434, 0.0148], ["Sc", 0.6231, 0.8994, 0.4833], ["Zr", 0.1828, 0.8427, 0.0914], ["Sc", 0.1281, 0.1194, 0.4541], ["Zr", 0.449, 0.4881, 0.7833], ["Zr", 0.4891, 0.0549, 0.2343], ["N", 0.9228, 0.3348, 0.4343], ["N", 0.2706, 0.8193, 0.9232], ["N", 0.3676, 0.053, 0.8385], ["O", 0.8764, 0.1921, 0.74], ["Zr", 0.2277, 0.1339, 0.169], ["O", 0.9973, 0.1229, 0.5599], ["N", 0.1308, 0.471, 0.39], ["Zr", 0.2983, 0.215, 0.7095], ["N", 0.6192, 0.4199, 0.6808], ["N", 0.7994, 0.5998, 0.4888], ["O", 0.876, 0.5628, 0.0109], ["O", 0.8909, 0.9036, 0.6912], ["Sc", 0.3893, 0.7218, 0.5894], ["O", 0.3156, 0.0919, 0.3315], ["O", 0.679, 0.9788, 0.6307], ["O", 0.7625, 0.6721, 0.7245], ["O", 0.3312, 0.8472, 0.4082], ["Zr", 0.536, 0.3059, 0.5503], ["O", 0.5359, 0.039, 0.412], ["O", 0.8827, 0.1171, 0.9825], ["Zr", 0.0477, 0.1314, 0.9324], ["O", 0.1116, 0.2095, 0.286], ["O", 0.9819, 0.4584, 0.6561], ["O", 0.894, 0.5243, 0.2735], ["O", 0.7767, 0.9828, 0.1757], ["O", 0.5628, 0.7178, 0.4776], ["N", 0.3479, 0.5612, 0.9285]]}, "run_times": ["r²SCAN and HSE06 on the channel's crystal in our DFT code (4 atoms): 11 s on 16 vCPUs (Intel Xeon).", "melt, quench and vibrations of the glass with PET-MAD, 6 runs (106 atoms): 1,430 to 2,281 s each on 4 vCPUs (AMD EPYC, Intel Xeon).", "r²SCAN relaxation of the glass in our DFT code, 6 runs (106 atoms): 239 to 864 s each on 16 vCPUs (Intel Xeon).", "levels of the glass in our DFT code, once with HSE06 and twice with dielectric-dependent PBE0, 6 runs (106 atoms): 340 to 555 s each on 16 vCPUs (Intel Xeon).", "melt and quench of the insulator on the channel with PET-MAD, 10 runs (282 atoms): 1,358 to 2,262 s each on 16 vCPUs (AMD EPYC).", "r²SCAN relaxation of the stack in our DFT code, 10 runs (372 atoms): 387 to 664 s each on 16 vCPUs (Intel Xeon)."]}